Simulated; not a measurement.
{"formula": "Cu2CdSiSe2S2", "space_group": "C2", "property": "electric field gradients and quadrupole couplings", "method": {"name": "r²SCAN", "program": "dft", "known_error": "In our tests on 74 crystals, 83 quadrupole couplings of various elements lay typically 10% from the measured ones, and within 25% four times in five, though small ones can be far off."}, "notes": ["The gradients are for atoms at rest. Vzz is the tensor's principal value of largest size. A coupling is the size of eQVzz/h, for the isotope's tabulated quadrupole moment Q (Stone, IAEA, INDC(NDS)-0833, 2021).", "The remaining notes are on the crystal's structure and ground state.", "r²SCAN puts Cu's and Ag's filled d levels too high, so such a compound's gap is typically 0.6 to 1.1 eV too narrow, and can close."], "structure": {"cell": {"a": 11.878, "b": 5.59, "c": 5.598, "beta": 117.18}, "sites": [["Cu", "4c", 0.2504, 0, 0.2791], ["Cd", "2a", 0, 0.4972, 0], ["Si", "2b", 0, 0.018, 0.5], ["Se", "4c", 0.1342, 0.7866, 0.8546], ["S", "4c", 0.1269, 0.2277, 0.4059]], "relaxed_in": "r²SCAN", "starting_structure": "a calculated one from the Open Quantum Materials Database"}, "values": {"sites": {"Cu": {"Vzz_1e21_V_per_m2": -1.56, "asymmetry": 0.64, "Vzz_axis": "at 31° to its shortest bond (to S)", "isotope": "63Cu", "quadrupole_coupling_size_MHz": 8.27, "highest_NQR_line_MHz": 4.41}, "Cd": {"Vzz_1e21_V_per_m2": 7.12, "asymmetry": 0.02}, "Si": {"Vzz_1e21_V_per_m2": -0.37, "asymmetry": 0.14}, "Se": {"Vzz_1e21_V_per_m2": 22.5, "asymmetry": 0.25}, "S": {"Vzz_1e21_V_per_m2": 9.34, "asymmetry": 0.28, "isotope": "33S", "quadrupole_coupling_size_MHz": 15.7, "highest_NQR_line_MHz": 7.94}}}, "ground_state": {"method": "r²SCAN", "program": "dft", "energy_above_hull_meV_per_atom": 12, "magnetic_order": "none"}, "notes_on_the_results": {"notes": ["By Löwdin's projections, Cu's d orbitals hold 9.83 electrons, and dxy + dx²−y² − (dxz + dyz)/2 − dz² is +0.01, with z along the axis of Vzz. These counts move charge from anions to cations, so they compare only between sites with like neighbours, and to about 0.03 electron. A positive imbalance makes Vzz more positive, but uneven p orbitals, which aren't counted, often outweigh it."]}, "run_times": {"this_property": ["r²SCAN single point with electric field gradients (8 atoms, 240 k-points): 26 s on 4 vCPUs (AMD EPYC).", "r²SCAN single point (8 atoms, 240 k-points): 32 s on 4 vCPUs (AMD EPYC).", "Together these used 3.9 vCPU-minutes."]}}